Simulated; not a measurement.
{"formula": "C16H28N2O10PtS4", "space_group": "P-1", "property": "refractive index and optical absorption", "method": {"name": "r²SCAN+rVV10 by independent particles, moved to HSE06's gap, without excitons, local fields, phonons or spin–orbit coupling", "program": "dft", "known_error": "In our tests on three crystals of molecules or rare-gas atoms the refractive index was 6 to 9% too high, partly because their relaxed cells are denser than the measured ones."}, "notes": ["If p, d or f levels of Pt form a band edge, spin–orbit coupling mixes them, which can brighten a weak or forbidden transition, though not one that parity forbids, and can shrink the spread between polarisations.", "The onsets rest on HSE06's gap, which is too narrow in such crystals, and leave out excitons, which lower a real edge and so take back much of that error, or reverse it. In our two tests, that gap lay 0.3 and 0.4 eV above the measured edge of absorption.", "Coordinates of k are in the reciprocal axes of the conventional cell.", "The remaining notes are on the crystal's structure and ground state.", "With spin–orbit coupling a gap in r²SCAN+rVV10 is usually too narrow, so it needn't be nearer the real one than the gap without."], "caution": "Some of these results are doubtful; see the notes after them.", "values": {"refractive_index_at_long_wavelengths": 1.86, "electronic_permittivity": 3.44, "refractive_index_at_589_nm": 2.1, "refractive_index_at_589_nm_by_polarisation": {"at 31° from c": 1.68, "at 52° from b": 1.84, "at 27° from a": 2.64}, "birefringence_at_long_wavelengths": 0.465, "birefringence_at_589_nm": 0.961, "abbe_number": null, "onset_of_direct_absorption_at_1_per_μm_eV": 2.26, "onset_above_band_gap_eV": 0.13, "onset_of_direct_absorption_at_10_per_μm_eV": 2.32, "direct_absorption_at_589_nm_per_μm": 0, "efficiency_of_an_ideal_solar_cell_0.5_μm_thick_by_direct_absorption_percent": 15.8}, "structure": {"cell": {"a": 6.114, "b": 8.314, "c": 12.527, "alpha": 103.74, "beta": 95.8, "gamma": 108.72}, "sites": [["N", "2i", 0.2689, 0.367, 0.817], ["H", "2i", -0.0125, 0.3425, 0.3591], ["H", "2i", -0.018, 0.0557, 0.6707], ["H", "2i", 0.0051, 0.44, 0.7461], ["H", "2i", 0.0894, 0.7202, 0.1804], ["H", "2i", 0.0951, 0.1354, 0.4961], ["H", "2i", 0.11, 0.3534, 0.5566], ["H", "2i", 0.218, 0.8638, 0.388], ["H", "2i", 0.2178, 0.8278, 0.7215], ["H", "2i", 0.2934, 0.2597, 0.8377], ["H", "2i", 0.309, 0.4664, 0.8924], ["H", "2i", 0.3491, 0.7411, 0.5783], ["H", "2i", 0.3837, 0.5416, 0.2064], ["H", "2i", 0.4049, 0.1657, 0.6496], ["H", "2i", 0.428, 0.5497, 0.7328], ["Pt", "1a", 0, 0, 0], ["C", "2i", 0.0348, 0.8259, 0.3478], ["C", "2i", 0.021, 0.3196, 0.7607], ["C", "2i", 0.1316, 0.2368, 0.5755], ["C", "2i", 0.3127, 0.7604, 0.0262], ["C", "2i", 0.3865, 0.2861, 0.6347], ["C", "2i", 0.4339, 0.9304, 0.1234], ["C", "2i", 0.4394, 0.6551, 0.4382], ["C", "2i", 0.4416, 0.428, 0.7458], ["O", "2i", 0.1821, 0.7155, 0.6643], ["O", "2i", 0.2832, 0.5091, 0.4116], ["O", "2i", 0.4023, 0.6456, 0.0149], ["O", "2i", 0.3851, 0.0578, 0.8159], ["O", "2i", 0.4724, 0.7795, 0.5317], ["S", "2i", 0.0548, 0.7345, 0.9436], ["S", "2i", 0.3103, 0.0901, 0.1463]], "relaxed_in": "r²SCAN+rVV10", "starting_structure": "a measured one from the Crystallography Open Database"}, "ground_state": {"method": "r²SCAN+rVV10", "program": "dft", "energy_above_hull_meV_per_atom": 131, "magnetic_order": "none"}, "notes_on_the_results": {"notes": ["Every transition is moved up by 0.83 eV, which makes the least direct gap 2.26 eV, as in HSE06. The band gap in HSE06 is 2.13 eV, and without phonons nothing is absorbed between the two.", "The transition across r²SCAN+rVV10's least direct gap, at the zone-boundary point k = (0.5, −0.5, 0), is weak: its Kane energy 2|p|²/m is 0.28 eV, as a mean over polarisations. No transition at that point up to 3.0 eV higher has a mean Kane energy of 1 eV. But absorption is strong just above that gap, so the transition across the least direct gap doesn't describe the edge.", "Some polarisation reaches 1 per μm at 2.26 eV, and each has done so by 3.40 eV. But they don't all reach it at once until 4.27 eV.", "Up to 9 eV, the mean ε₂, smoothed by 0.1 eV, has 7 peaks, of which the lowest in energy and the most prominent are 2.2 at 2.4 eV, 2.9 at 5.5 eV, 2.7 at 6.3 eV and 2.2 at 7.5 eV.", "The mean index doesn't rise from 656 nm to 486, where it is 1.99 and 1.72, so it has no Abbe number.", "Sunlight (AM1.5G) offers 11.9 mA/cm² above the band gap of 2.13 eV, of which a film 500 nm thick on a mirror, with no reflection at its front, absorbs 9.4 by direct transitions. With only the radiative loss of a perfect absorber with that gap, a film's efficiency would be 15.8%.", "Spin–orbit coupling, which is left out, narrows the least direct gap by 0.16 eV, and may move the onsets by as much. The absorption at 589 nm could then be much stronger.", "The remaining notes are on the crystal's structure and ground state.", "Its volume ends 5% smaller than in the measured structure from which it began. The calculation leaves out thermal and zero-point expansion.", "In our tests on crystals of molecules, so narrow a gap in r²SCAN+rVV10 was typically 25 to 40% narrower than HSE06's."]}, "run_times": {"this_property": ["HSE06 single point with band energies (61 atoms, 24 k-points, bands at 4 k-points): 47 s on 32 vCPUs (Intel Xeon).", "r²SCAN+rVV10 single point with independent-particle optics (61 atoms, 40 k-points, 250 bands, k·p interpolation between the k-points): 54 s on 16 vCPUs (Intel Xeon).", "r²SCAN+rVV10 single point with independent-particle optics (61 atoms, 40 k-points, 1 k-point for the optics, 78 empty bands): 47 s on 16 vCPUs (Intel Xeon).", "Together these used 52 vCPU-minutes."]}}